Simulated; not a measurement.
{"property": "adsorption energy", "adsorbate": "Sn(NMe2)4", "adsorbate_name": "tetrakis(dimethylamido)tin", "adsorbate_formula": "C8H24N4Sn", "surface": "bare Pd(111)", "series": ["Adsorption of the compounds M(NMe2)4 on bare Pd(111), changing the central atom M", "Adsorption of Sn(NMe2)4 on the close-packed faces of bare metals, changing the metal"], "definition": "The energy of the slab with one adsorbate, less those of the relaxed clean slab and the free adsorbate, so that a negative one means binding. It has no zero-point, thermal or spin–orbit term.", "method": "Plane-wave PAW DFT, with a dipole correction and Gaussian smearing of 0.2 eV, extrapolated to none. r²SCAN+rVV10 relaxed the slabs at a cutoff of 570 eV with a shifted 2×2 mesh, and their energies are single points with a shifted 3×3 mesh. rev-vdW-DF2 and vdW-DF2 each relaxed the lowest structure and its references again, with no search of its own (so a looser form may be lower in it) and with the slab scaled to its own lattice, at 510 eV (570 for vdW-DF2). The free adsorbate is in a box, at Γ with 0.01 eV of smearing, relaxed from a conformer that the learned potential OrbMol chose. The DFT code's cutoffs are the middle of a smooth edge, and its single points have its search for lower electronic states. The slab's runs have no spin, though r²SCAN+rVV10 would lower the clean one's free energy at this smearing by 0.43 eV by making it magnetic, which is probably an artefact.", "slab": "The slab was cut from the bulk crystal, with 4 atomic layers. The lowest 2 are held at the bulk's places. Its cell has 64 Pd, and one adsorbate on one side, which is 0.95 per nm².", "search": "The learned potential PET-MAD with D3 and another learned potential proposed poses from 240 starts and 48 further moves. DFT took a few steps in 9 trials, and went on to relax 2. The search was for the whole molecule, and didn't look for its reactions, whose products may lie much lower. Starts were put in contact, so a barrier may lie between the gas and a structure here.", "known_errors": "Against 16 measured energies of NH₃ and small organic molecules on Cu, Ag, Au and Pt, r²SCAN+rVV10 failed our check. It missed them by 0.22 eV on average (31% of their mean), always binding too strongly, and changes between like cases by 0.22 eV (42%). The other methods' errors in the energies were 11% in rev-vdW-DF2, 34% in vdW-DF2 and 55% in RPBE (4 cases). None of those adsorbates had Sn. Against the RPA on its own structures, on Cu, Ru, Mo and TiN, r²SCAN+rVV10 bound molecules more strongly by 0.42 eV on average (44%, in 38 cases), and atoms and radicals by 0.45 eV (12%, in 17). rev-vdW-DF2 did so by 21% and 13%. In 70 random cases, two searches that were at least as thorough as this one differed by over 0.05 eV in five (by up to 1.2 eV, or about 50%), and in a sixth only one of them found a minimum with the molecule whole. So a lower structure is missed in a few per cent or more. In 25 cases, 1.3 to 2 times the area moved the energy by 0.02 eV on average (1%), and 0.19 at most. On ten metallic faces two more held layers moved CO's and O's energies by 0.06 eV on average (2%), and by 0.13 at most.", "doubts": ["Some of these results are doubtful; see the notes after them."], "adsorption_energy_eV": {"r²SCAN+rVV10": -4.13, "rev-vdW-DF2": -3.49, "vdW-DF2": -2.53}, "agreement": "The 3 functionals agree on the sign. They span 1.60 eV, or 39% of r²SCAN+rVV10's value.", "in_r²SCAN+rVV10": {"geometry": {"about": "A bond here is a distance within 0.4 Å of the sum of two covalent radii, or 0.3 Å with H.", "binding": "Its Sn is bonded to 2 Pd of the surface; 2 of its N are each bonded to 1 Pd of the surface.", "bonds_to_the_surface": {"adsorbate Sn (which had bonds to 4 N) to surface Pd": {"ang": [2.66, 2.66], "bond_index_ICOBI": [0.35, 0.35]}, "adsorbate N (which had bonds to 2 C and 1 Sn) to surface Pd": {"ang": [2.07, 2.07], "bond_index_ICOBI": [0.47, 0.47]}}, "height_of_its_lowest_N_over_the_outermost_Pd_ang": 2.19, "its_most_changed_bonds_free_and_adsorbed_ang": {"Sn–N": [[2.033, 2.426], [2.033, 2.422], [2.033, 2.064], [2.033, 2.063]], "C–H": [[1.098, 1.111], [1.098, 1.107], [1.102, 1.109], [1.091, 1.097]]}, "largest_move_in_the_slab_but_for_H_ang": {"Pd": 0.14}, "shortest_distance_to_its_periodic_images_ang": 3.11}, "parts_of_the_energy_eV": {"straining_the_slab": 0.08, "straining_the_adsorbate": 2.99, "between_its_periodic_images_without_the_slab": -0.07, "joining_the_two_in_those_shapes": -7.13}, "rVV10's_term_within_the_whole_eV": -1.39, "bader_charges_e": {"net_on_the_adsorbate's_atoms": 0.17, "at_its_closest_bonds_before_and_after": {"adsorbate Sn (which had bonds to 4 N)": [2.14, 1.8], "adsorbate N (which had bonds to 2 C and 1 Sn)": [-1.24, -1.03], "surface Pd": [-0.03, -0.16]}}, "dipole_of_the_free_adsorbate_debye": 0.0, "work_function_clean_and_covered_eV": [5.33, 4.12], "d_band_centre_of_the_clean_site_from_the_fermi_level_eV": {"Pd": -1.82}, "other_relaxed_structures": [{"binding": "It is split into C6H18N3Sn (bonded to the surface's Pd) and C2H6N (bonded to the surface's Pd). Within the adsorbate 1 Sn–N bond opened.", "energy_from_the_same_zero_eV": -3.81}], "structure": {"about": "In Å, from the slab's nearest atom, with z along the outward normal.", "cell_ang": [[11.004, 0.0, 0.0], [-5.502, 9.529, 0.0], [0.0, 0.0, 31.0]], "adsorbate": ["Sn 2.07 -1.18 2.17", "C 1.92 -2.80 4.77", "N 1.25 -2.50 3.53", "C 0.35 -3.56 3.14", "H 2.31 -3.83 4.79", "H 1.24 -2.70 5.62", "H 2.76 -2.12 4.94", "H -0.10 -3.37 2.16", "H -0.47 -3.68 3.87", "H 0.85 -4.54 3.07", "C 0.04 1.42 2.54", "N -0.02 0.04 2.07", "C -1.22 -0.58 2.61", "H 0.99 1.88 2.25", "H -0.05 1.44 3.63", "H -0.79 2.03 2.13", "H -2.13 -0.02 2.32", "H -1.32 -1.61 2.25", "H -1.17 -0.60 3.71", "C 4.08 -3.78 2.55", "N 4.15 -2.41 2.08", "C 5.35 -1.78 2.63", "H 4.15 -3.80 3.65", "H 3.13 -4.24 2.26", "H 4.91 -4.39 2.15", "H 5.27 -1.74 3.72", "H 5.47 -0.76 2.25", "H 6.26 -2.35 2.36", "C 2.19 0.47 4.75", "N 2.88 0.15 3.52", "C 3.78 1.21 3.12", "H 1.36 -0.20 4.92", "H 1.81 1.50 4.75", "H 2.88 0.39 5.61", "H 4.25 1.00 2.16", "H 4.59 1.34 3.87", "H 3.27 2.18 3.02"], "nearest_atoms_of_the_slab": ["Pd 0.00 0.00 0.00", "Pd 4.17 -2.39 0.01", "Pd -1.36 2.39 -0.14", "Pd 5.54 -4.78 -0.14", "Pd 1.42 2.39 -0.15", "Pd 2.76 -4.79 -0.15", "Pd 5.54 0.02 -0.15", "Pd -1.36 -2.41 -0.15", "Pd -2.74 0.00 -0.14", "Pd 6.92 -2.39 -0.14", "Pd 1.40 -2.40 -0.10", "Pd 2.79 0.00 -0.10", "Pd 4.16 2.38 -0.13", "Pd 0.02 -4.77 -0.13", "Pd -2.72 -4.77 -0.14", "Pd 6.90 2.38 -0.13"]}}, "as_the_other_functionals_relaxed_it": {"rev-vdW-DF2": {"lattice_longer_by_percent": 0.6, "bond_from_its_Sn_to_Pd_ang": 2.7}, "vdW-DF2": {"lattice_longer_by_percent": 5.1, "bond_from_its_Sn_to_Pd_ang": 2.82}}, "orbital_levels_from_the_vacuum_eV": {"about": "An empty level within 1.2 eV of the vacuum is left out.", "r²SCAN+rVV10": {"free_adsorbate": {"highest_filled": -4.72}}}, "notes_on_the_results": {"doubts": ["It counts as whole, but has 2 Sn–N bonds stretched by over 18%, and so has gone part of the way to a reaction."]}, "runs_below": "They are those on the slab with its adsorbate, and any that ran out of memory. The references' had like inputs, and are left out with their warnings. The first steps were stopped after six on purpose, which the DFT code can call a failure.", "run_times": ["run in the DFT code that needed more memory: 44 s on 8 vCPUs (AMD EPYC).", "relaxations with a learned potential, and not DFT (101 atoms): 60 s on one shared H100.", "search for poses with the learned potential PET-MAD-S 1.6.0 and D3 (101 atoms): 1,811 s on 16 vCPUs (AMD EPYC).", "r²SCAN+rVV10 first steps from several poses in the DFT code, 3 runs (101 atoms): 376 to 1,318 s each on 8 vCPUs (AMD EPYC, Intel Xeon).", "r²SCAN+rVV10 relaxation, 2 runs (101 atoms): 115 to 634 s each on 8 vCPUs (AMD EPYC).", "r²SCAN+rVV10 single point, 2 runs (101 atoms): 294 to 638 s each on 16 vCPUs (AMD EPYC, Intel Xeon).", "rev-vdW-DF2 relaxation (101 atoms): 358 s on 8 vCPUs (Intel Xeon).", "rev-vdW-DF2 single point (101 atoms): 58 s on 16 vCPUs (AMD EPYC).", "vdW-DF2 relaxation (101 atoms): 330 s on 8 vCPUs (AMD EPYC).", "vdW-DF2 single point (101 atoms): 83 s on 16 vCPUs (AMD EPYC)."]}